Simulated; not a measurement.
{"formula": "CaB3O5(OH)", "space_group": "Pna2_1", "property": "spontaneous polarisation and its reversal", "method": {"name": "r²SCAN, by the Berry phase along a path from a relaxed non-polar structure, at 0 K", "program": "The DFT code, with our own scripts for that structure, the path, the branch and the barrier", "known_error": "No measurement tests this route's polarisation, but those of 22 ferroelectric phases were typically 28% from the measured ones in our tests."}, "notes": ["The polarisation by this route is the change from the reference, a non-polar structure halfway to the reversed crystal, on the one branch that the Berry phase follows over 8 points of a path from there to the crystal, which are interpolated and not relaxed. It is the charge that this route carries, and one that moves other atoms, or turns whole molecules, can give another size or the opposite sign.", "Protons move on this route. One that turns whole molecules or groups right over isn't tried, and may be far easier, with a polarisation of another size or the opposite sign.", "The reference was relaxed with its symmetry held, and is given with its own axes, origin and order of sites.", "The ideal field comes from the path's steepest slope of the energy against the polarisation, with the whole crystal turning over at once. Real crystals switch at far lower fields, by moving the walls between domains, if they don't break down first.", "Of four far references that were found, DFT was given only the one that a learned potential, PET-OMat, chose after relaxing each itself. No value here is the potential's.", "References were sought only in the crystal's primitive cell. An antipolar order that needs a larger cell wasn't tried, and could lie far lower, even below the crystal.", "The remaining notes are on the crystal's structure and ground state.", "The gap in r²SCAN is typically 20 to 30% too narrow, by our tests."], "caution": "Some of these results are doubtful; see the notes after them.", "values": {"spontaneous_polarisation_μC_per_cm2": null, "switching_barrier_upper_bound_meV_per_atom": 226, "polar_well_depth_upper_bound_meV_per_atom": 204, "ideal_switching_field_upper_bound_MV_per_cm": 390, "polarisation_by_this_route_μC_per_cm2": 38.0, "its_components_along_the_axes_μC_per_cm2": {"c": -38.0}, "quanta_between_branches_μC_per_cm2": {"c": 17.1}, "shifts_along_the_polarisation_Å": {"Ca": 0.11, "H": 0.23, "B1": -0.03, "B2": -0.12, "B3": 0.83, "O1": 0.31, "O2": -0.35, "O3": -0.32, "O4": 0.22, "O5": 0.46, "O6": -0.32}, "reference_band_gap_eV": 5.53, "reference_energy_above_the_crystal_meV_per_atom": 204, "reference_structure": {"space_group": "Pnma", "cell": {"a": 11.313, "b": 4.66, "c": 8.29}, "sites": [["Ca", "4c", 0.1332, 0.25, 0.0574], ["H", "4c", 0.3733, 0.25, 0.9426], ["B", "4c", 0.0031, 0.25, 0.7158], ["B", "4c", 0.1848, 0.25, 0.5464], ["B", "4c", 0.4083, 0.25, 0.2563], ["O", "4c", 0.0725, 0.25, 0.5633], ["O", "4c", 0.292, 0.25, 0.5087], ["O", "4c", 0.3197, 0.25, 0.1522], ["O", "4c", 0.3803, 0.25, 0.8255], ["O", "8d", 0.0347, 0.5018, 0.8165]]}}, "structure": {"cell": {"a": 13.479, "b": 6.949, "c": 4.387}, "sites": [["Ca", "4a", 0.0949, 0.205, 0], ["H", "4a", 0.0462, 0.483, 0.4731], ["B", "4a", 0.0716, 0.7128, 0.0333], ["B", "4a", 0.1439, 0.8444, 0.5529], ["B", "4a", 0.2309, 0.5946, 0.8373], ["O", "4a", 0.0319, 0.3463, 0.4561], ["O", "4a", 0.0699, 0.7551, 0.3569], ["O", "4a", 0.0966, 0.8801, 0.848], ["O", "4a", 0.1429, 0.5497, 0.9753], ["O", "4a", 0.1774, 0.0278, 0.4202], ["O", "4a", 0.2325, 0.7216, 0.5982]], "relaxed_in": "r²SCAN", "starting_structure": "a calculated one from the Materials Project"}, "ground_state": {"method": "r²SCAN", "program": "dft", "energy_above_hull_meV_per_atom": 0, "magnetic_order": "none"}, "notes_on_the_results": {"notes": ["The polarisation is given as this route's and not as the crystal's, since the route breaks covalent bonds of B and O, and so doesn't show that a field could reverse the crystal.", "The shifts of the crystal's sites run from the reference to the crystal, and are measured from the mean of the O atoms. The largest shift in any direction is 1.23 Å, of O.", "The path has a hump, 53% of the way from the crystal to the reference. It may be far smaller or absent on a better path, and another route could be easier. Without the hump, the barrier would be the reference's own height.", "The path has a gap at every point that was calculated.", "Another reference, in space group Pnma, lies 243 meV per atom above the crystal. Its unrelaxed path's barrier is 402 meV per atom. By that route the polarisation would be 30.4 μC/cm² along +c, since other atoms end in other places, and so more or less charge is carried across the crystal.", "The search went on to far references, which take a large shear, or a shift of over 1.2 Å for some atom or 0.56 Å as a root mean square. Their paths' values are printed only for comparison, since a real crystal may well not switch by so long a route.", "A far one, in space group Pnna, lies 617 meV per atom above the crystal. Its unrelaxed path's barrier is 751 meV per atom, and it carries 20.9 μC/cm²."]}, "run_times": {"this_property": ["r²SCAN relaxation, 7 runs (44 atoms): from 11 s (30 k-points, 2 steps) to 26 s (24 k-points, 15 steps) on 16 vCPUs (AMD EPYC), summing to 2.2 min.", "r²SCAN single point, 2 runs (44 atoms, 96 k-points): 14 to 22 s each on 16 vCPUs (AMD EPYC).", "r²SCAN single point with band energies, 6 runs (44 atoms): from 10 s (30 k-points, bands at 4 k-points) to 21 s (24 k-points, bands at 43 k-points) on 16 vCPUs (AMD EPYC), summing to 91 s.", "r²SCAN single point with Berry-phase polarisation, 43 runs (44 atoms): from 10 s to 28 s (both of those: 72 k-points) on 16 vCPUs, summing to 13 min.", "The learned potential PET-OMat, screening of polarisation-switching paths (44 atoms, 4 paths): 35 s on 4 vCPUs (Intel Xeon).", "Together these used 4.7 vCPU-hours."]}}